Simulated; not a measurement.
{"formula": "Cu2ZnSiS4", "space_group": "Pc", "property": "second-order optical susceptibility", "method": {"name": "r²SCAN perturbation theory to third order, for the electrons at low frequency with the ions held", "program": "The DFT code, with our own scripts for the figures over directions", "known_error": "In our tests on 17 crystals with gaps over 1.5 eV in r²SCAN, a main entry was typically 15% from the one measured with infrared light and at worst 3 times it, in NaNO₂, and small entries were far rougher."}, "notes": ["The response has local fields but no excitons, and keeps r²SCAN's own gap, which is about 2.1 eV on its k-mesh, though a mesh can miss the band edges.", "d is half of χ⁽²⁾, in Voigt's notation with x along a, y along b and z normal to both. Symmetry, and Kleinman's at low frequency, gives the entries that aren't listed, and all change sign in the inverted crystal.", "A powder's d is Kurtz and Perry's root mean square over orientations, which ignores phase matching. The largest d is a size, without its sign.", "Where copper's 3d shell is filled, it lies too high in r²SCAN, which tends to make the gap far too narrow, so the electrons' response may be several times too large.", "A direction in square brackets is a lattice vector's.", "The remaining notes are on the crystal's structure and ground state.", "r²SCAN puts Cu's and Ag's filled d levels too high, so such a compound's gap is typically 0.6 to 1.1 eV too narrow, and can close."], "values": {"powder_d_pm_per_V": 10.1, "largest_d_with_pump_and_harmonic_polarised_alike_pm_per_V": 16.7, "light_polarised_for_that_d": "along [1 0 −1]", "d_pm_per_V": {"d32": -12.6, "d31": 9.55, "d11": -7.05, "d33": 2.8, "d13": -1.54, "d12": -0.09}, "refractive_indices_for_light_polarised": {"along b": 2.578, "at θ = 3° from z and φ = 0° from x": 2.582, "at θ = 87° from z and φ = 180° from x": 2.63}, "miller_ratio_pm_per_V": 0.053}, "structure": {"cell": {"a": 6.111, "b": 6.368, "c": 9.575, "beta": 129.64}, "sites": [["Cu", "2a", 0, 0.154, 0], ["Cu", "2a", 0.2452, 0.3287, 0.7503], ["Zn", "2a", 0.7465, 0.3254, 0.2463], ["Si", "2a", 0.5031, 0.1733, 0.4987], ["S", "2a", 0.1562, 0.1751, 0.503], ["S", "2a", 0.376, 0.3298, 0.2584], ["S", "2a", 0.6206, 0.1424, 0.9944], ["S", "2a", 0.8623, 0.3262, 0.7395]], "relaxed_in": "r²SCAN", "starting_structure": "a calculated one from the Materials Project"}, "ground_state": {"method": "r²SCAN", "program": "dft", "energy_above_hull_meV_per_atom": 0, "magnetic_order": "none"}, "notes_on_the_results": {"notes": ["Miller's ratio is the powder's d over the cube of the mean linear susceptibility. The run bounds its own numerical error at 0.16 pm/V in an entry of d."]}, "run_times": {"this_property": ["r²SCAN DFPT Raman tensors and χ⁽²⁾ with their ground state (16 atoms, 48 k-points, 640-point k-mesh for the field's response in a reduced basis): 2.0 h on 16 vCPUs (AMD EPYC)."]}}